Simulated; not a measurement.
{"formula": "CaF2", "space_group": "Fm-3m", "property": "the elastic constants, and the bulk, shear and Young's moduli, in HSE06", "method": {"name": "small strains in HSE06, starting from the crystal as relaxed in HSE06", "program": "dft", "run_in": "HSE06", "as_run": ["The DFT code strained the relaxed crystal in HSE06. Its stresses are corrected for a coarse k-mesh by runs of r²SCAN."], "in_general": "The crystal is relaxed in HSE06, with D3 dispersion if its ground state is in HSE06+D3 or has layers, chains or molecules, and strained slightly along each independent direction, in its magnetic order. Each cell's atoms are relaxed on a coarse k-mesh, and r²SCAN's change of stress on a fine one corrects for that, except in magnetic, correlated or nearly gapless insulators. The moduli are Hill's means at 0 K. The DFT code relaxes the crystal and each strained cell's atoms, and gives the stresses. Our own scripts combine them and fit the constants."}, "notes": ["The DFT code strained the relaxed crystal in HSE06. Its stresses are corrected for a coarse k-mesh by runs of r²SCAN."], "values": {"bulk_modulus_in_HSE06_in_GPa": 83, "shear_modulus_in_HSE06_in_GPa": 42, "Young's_modulus_in_HSE06_in_GPa": 107}, "structure": {"cell": {"a": 5.468}, "sites": [["Ca", "4a", 0, 0, 0], ["F", "8c", 0.25, 0.25, 0.25]], "relaxed_in": "HSE06", "starting_structure": "a measured one from the Crystallography Open Database"}, "notes_on_the_results": {"notes": ["Elastic constants in GPa (atoms relaxed under strains of about 1%): C₁₁ = 165, C₁₂ = 42.8, C₄₄ = 32.4.", "A polycrystal, by Hill's mean: bulk modulus 83.4 GPa, shear modulus 41.8 GPa, Young's modulus 107 GPa, Poisson's ratio 0.29.", "Held at the hybrid's lattice and not its own, and with its atoms relaxed, r²SCAN gives a bulk modulus of 83.5 GPa and a shear modulus of 42.7 GPa."]}, "run_times": {"this_calculation": ["r²SCAN relaxation in a fixed cell for the elastic constants, 3 runs (3 atoms, 432 k-points): from 7 s (1 step) to 8 s (3 steps) on 4 vCPUs (Intel Xeon), summing to 22 s.", "HSE06 relaxation in a fixed cell for the elastic constants, 2 runs (3 atoms, 4×4×4 k-mesh, 2 steps): 4 to 14 s each on 16 vCPUs (Intel Xeon).", "r²SCAN single point for the elastic constants, 4 runs (3 atoms): from 2 s to 4 s (both of those: 4×4×4 k-mesh) on 4 vCPUs (Intel Xeon), summing to 12 s.", "Together these used 7.1 vCPU-minutes."]}}